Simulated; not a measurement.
{"formula": "Ba3LaO4", "space_group": "C2/m", "property": "plasma frequency and Fermi velocity", "method": {"name": "r²SCAN", "program": "The DFT code and BoltzTraP2 26.3.1", "known_error": "In our tests on 28 metals, its plasma frequencies missed the measured ones by 13% in the median and were mostly too high, most of all in the magnets Fe and FeSn, at 1.7 and 2.6 times the measured."}, "notes": ["BoltzTraP2 interpolated the bands from 396 irreducible k-points. The sums over the Fermi surface are at 300 K, without spin–orbit coupling. The plasma frequency is Drude's, unscreened. All electrons are taken to have one mean free path λ, which isn't calculated. Correlations that make electrons heavier are left out."], "structure": {"cell": {"a": 12.769, "b": 3.802, "c": 6.685, "beta": 100.61}, "sites": [["Ba", "2a", 0, 0, 0], ["Ba", "4i", 0.2509, 0, 0.7499], ["La", "2d", 0, 0.5, 0.5], ["O", "4i", 0.1083, 0, 0.395], ["O", "4i", 0.3815, 0, 0.1571]], "relaxed_in": "r²SCAN", "starting_structure": "a calculated one, made by putting other elements into a structure from the Materials Project or the Crystallography Open Database and relaxing it with the learned potential PET-OMat"}, "values": {"plasma_frequency_eV": 3.52, "rms_fermi_velocity_1e5_m_per_s": 6.46, "resistivity_times_mean_free_path_1e-16_ohm_m2": 25.9, "lowest_plasma_frequency_eV": 3.36, "highest_plasma_frequency_eV": 3.66, "resistivity_times_mean_free_path_along_best_axis_1e-16_ohm_m2": 23.6, "resistivity_times_mean_free_path_along_worst_axis_1e-16_ohm_m2": 28.6}, "ground_state": {"method": "r²SCAN", "program": "dft", "energy_above_hull_meV_per_atom": 25, "magnetic_order": "none"}, "notes_on_the_results": {"notes": ["The plasma frequency is 3.66 eV along b, 3.54 at 10° from c and 3.36 at 10° from the normal to the bc plane, with a root mean square of 3.52. On their own k-mesh, these sums have 0.23 states per eV and atom at the Fermi level.", "The resistivity times λ is 23.6 × 10⁻¹⁶ Ω m² along b, 26.1 at 9° from c and 28.6 at 9° from the normal to the bc plane, with a harmonic mean of 25.9."]}, "run_times": {"this_property": ["r²SCAN single point with band energies, 3 runs (8 atoms, 288 k-points): from 8 s (bands at 121 k-points) to 12 s (bands at 320 k-points) on 16 vCPUs (AMD EPYC), summing to 29 s.", "BoltzTraP2, band interpolation and Boltzmann transport, 2 runs (8 atoms, 2 bands): 4 s (121 irreducible k-points) and 4 s (396 irreducible k-points) on 4 vCPUs (Intel Xeon).", "Together these used 8.3 vCPU-minutes."]}}